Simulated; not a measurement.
{"formula": "Mg2Co2Sn", "space_group": "P4/mbm", "property": "magnetic ground state among collinear orders", "method": {"name": "r²SCAN", "program": "dft", "known_error": "On metals of V to Ni other than oxides and halides in our tests, it told rightly whether a magnet has a net moment or is an antiferromagnet in 82 of 96, made strong magnets' net moments 14% too large on average, and gave moments to 13 of 22 that have no magnetic order. Its competing phases and elements may have used any of our builds. Put on one zero, their energies agreed within 0.13 meV per atom in nine of ten, but about one magnetic run in fifty ended in another state."}, "notes": ["The moments are spins alone, and a site's is that within a sphere whose radius is about 0.4 of its atom's shortest bond.", "The values with spin–orbit coupling rest on a further run, with no atom moved and the spins started along c. All the others leave it out.", "r²SCAN puts the magnetic metals Cr, Fe and Co too low in energy beside many of their compounds, so one that has been made can seem unstable, most of all where that element is among its competing phases.", "Plain r²SCAN's moments in the antiferromagnetic metals that we tested were about right where the measured ones are large, but 1 to 2 μB too high where those are about 2 μB or less. Plain r²SCAN also gives moments, small or large, to many metals that have no magnetic order."], "caution": "Some of these results are doubtful; see the notes after them.", "values": {"magnetic_order": "antiferromagnetic", "kind_of_order_is_decided_in_this_method": true, "net_moment_μB_per_formula_unit": 0.0, "site_moments_μB": {"Co": [1.51, -1.51]}, "with_spin_orbit": {"sizes_of_spin_moments_μB": {"Co": 1.52}}, "without_it_on_the_same_k_points": {"sizes_of_spin_moments_μB": {"Co": 1.52}}, "list_of_orders": [{"order": "the ground state's order (spins opposed in none of the Co–Co pairs at 2.21 Å, all at 3.57 Å and all at 4.19 Å)", "energy_meV_per_magnetic_atom": -71}, {"order": "spins opposed in none of the Co–Co pairs at 2.21 Å, half at 3.57 Å and all at 4.19 Å", "energy_meV_per_magnetic_atom": -37}, {"order": "spins opposed in none of the Co–Co pairs at 2.21 Å, all at 3.57 Å and none at 4.19 Å", "energy_meV_per_magnetic_atom": -13.4}, {"order": "spins opposed in none of the Co–Co pairs at 2.21 Å, none at 3.57 Å and all at 4.19 Å", "energy_meV_per_magnetic_atom": -6.6}, {"order": "parallel spins", "energy_meV_per_magnetic_atom": 0}, {"order": "spins opposed in all of the Co–Co pairs at 2.21 Å, half at 3.57 Å and all at 4.19 Å (0.8 μB on Co)", "energy_meV_per_magnetic_atom": 109}]}, "structure": {"cell": {"a": 6.354, "c": 4.215}, "sites": [["Mg", "4g", 0.1657, 0.6657, 0], ["Co", "4h", 0.3776, 0.8776, 0.5], ["Sn", "2b", 0, 0, 0.5]], "relaxed_in": "r²SCAN", "starting_structure": "a calculated one from the Alexandria database"}, "ground_state": {"method": "r²SCAN", "program": "dft", "energy_above_hull_meV_per_atom": 228}, "notes_on_the_results": {"notes": ["By their coarse meshes of k-points, the list's energies can be several meV off.", "Spins are parallel out to 2.20 Å, and opposed in all of the Co–Co pairs at 3.57 Å and in all at 4.21 Å.", "This is the lowest state found from 12 collinear starts. The list's distances and energies, per Co, are from rougher runs with fewer k-points, on the structure relaxed from parallel spins. With the two compared states relaxed and with the full k-points, this state lies 77 meV per Co below parallel spins. The list leaves out further states, from +4.8 up."]}}